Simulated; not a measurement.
{"formula": "Pt3Ge2", "space_group": "Pnma", "property": "electric field gradients and quadrupole couplings", "method": {"name": "r²SCAN", "program": "dft", "known_error": "These runs use's own PAW data, which differ from the ground state's."}, "notes": ["The gradients are for atoms at rest. Vzz is the tensor's principal value of largest size. A coupling is the size of eQVzz/h, for the isotope's tabulated quadrupole moment Q (Stone, IAEA, INDC(NDS)-0833, 2021). A site's number counts its element's sites in the structure's order.", "Spin–orbit coupling is left out, which can move the gradients at and beside Pt. In our tests it moved some heavy elements' by next to nothing, and Bi's in Bi₂Se₃ by over half."], "caution": "Some of these results are doubtful; see the notes after them.", "values": {"sites": {"Pt1": {"Vzz_1e21_V_per_m2": 15.2, "asymmetry": 0.85, "Vzz_axis": "along c"}, "Pt2": {"Vzz_1e21_V_per_m2": 16.1, "asymmetry": 0.79, "Vzz_axis": "along c"}, "Pt3": {"Vzz_1e21_V_per_m2": 15.4, "asymmetry": 0.44, "Vzz_axis": "along c"}, "Pt4": {"Vzz_1e21_V_per_m2": 14.6, "asymmetry": 0.36, "Vzz_axis": "along c"}, "Ge1": {"Vzz_1e21_V_per_m2": -6.45, "asymmetry": 0.43, "isotope": "73Ge", "quadrupole_coupling_size_MHz": 30.6, "highest_NQR_line_MHz": 5.02}, "Ge2": {"Vzz_1e21_V_per_m2": -6.75, "asymmetry": 0.66, "isotope": "73Ge", "quadrupole_coupling_size_MHz": 32.0, "highest_NQR_line_MHz": 5.14}, "Ge3": {"Vzz_1e21_V_per_m2": -3.2, "asymmetry": 0.81, "isotope": "73Ge", "quadrupole_coupling_size_MHz": 15.2, "highest_NQR_line_MHz": 2.39}}}, "structure": {"cell": {"a": 12.304, "b": 7.576, "c": 6.913}, "sites": [["Pt", "4c", 0.2152, 0.25, 0.1515], ["Pt", "4c", 0.2169, 0.25, 0.5936], ["Pt", "8d", 0.0889, 0.5593, 0.1272], ["Pt", "8d", 0.0911, 0.5583, 0.6241], ["Ge", "4c", 0.0063, 0.25, 0.1271], ["Ge", "4c", 0.0088, 0.25, 0.6216], ["Ge", "8d", 0.2462, 0.0243, 0.8744]], "relaxed_in": "r²SCAN", "starting_structure": "a measured one from the Crystallography Open Database"}, "ground_state": {"method": "r²SCAN", "program": "dft", "energy_above_hull_meV_per_atom": 5, "magnetic_order": "none"}, "notes_on_the_results": {"notes": ["At Pt1, a coarser mesh of k-points changes the gradient by 7%.", "At Pt2, a coarser mesh of k-points changes the gradient by 7%.", "By Löwdin's projections in the DFT code, Pt1's d orbitals hold 8.99 electrons, and dxy + dx²−y² − (dxz + dyz)/2 − dz² is −0.01, with z along the axis of Vzz; Pt2's d orbitals hold 9.00 electrons, and dxy + dx²−y² − (dxz + dyz)/2 − dz² is −0.01, with z along the axis of Vzz; Pt3's d orbitals hold 9.01 electrons, and dxy + dx²−y² − (dxz + dyz)/2 − dz² is −0.04, with z along the axis of Vzz. These counts move charge from anions to cations, so they compare only between sites with like neighbours, and to about 0.03 electron. A positive imbalance makes Vzz more positive, but uneven p orbitals, which aren't counted, often outweigh it.", "The gradient at Pt1, Pt2, Pt3 and Pt4 is what is left of large parts that cancel.", "At Ge1, Ge2 and Ge3, a coarser mesh of k-points may change the gradient by up to a quarter, or by 0.04 × 10²¹ V/m² where it is small.", "We haven't compared a gradient at Pt1, Pt2, Pt3 and Pt4 with measurement, so the known error doesn't cover it.", "Where the asymmetry is near 1, Vzz's sign and axis say little."]}, "run_times": {"this_property": ["r²SCAN single point with electric field gradients (40 atoms, 150 k-points): 50 s on 16 vCPUs (Intel Xeon).", "r²SCAN single point with electric field gradients on a coarser k-mesh as a check (40 atoms, 90 k-points): 3.6 min on 4 vCPUs (Intel Xeon).", "r²SCAN single point (40 atoms, 150 k-points): 57 s on 16 vCPUs (AMD EPYC).", "Together these used 43 vCPU-minutes."]}}